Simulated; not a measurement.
{"formula": "Ca2Ag2Sn", "space_group": "C2/c", "property": "orbital make-up of the electronic states", "method": {"name": "r²SCAN, with Löwdin's projections of the states", "program": "our DFT code", "known_error": "In our tests on 61 crystals, our DFT code and VASP agreed within 0.05 eV on a centre and 1 point on a share nine times in ten, but another choice of orbitals often changes a share by 10 to 60% of itself, and typically moves a centre by 0.1 eV, or by 0.3 for an early metal's d and 0.7 for a metal's p."}, "notes": ["Our DFT code projects the states on free atoms' orbitals, made orthogonal by Löwdin's method, and our own script averages over energy, so counts and shares are approximate.", "A shell's centre is the mean energy of the middle 80% of its filled states, over all its element's atoms, and its marks are the means around their 10% and 90% points. Its count includes its share of the bonds, so a formally empty shell has one too.", "Energies are from the Fermi level, and states are counted down to −12 eV, or −17 for Sn 5s and Sn 5p. A shell may have gaps between its marks, so its centre is a mean and needn't be a level. Weight in a distant band can pull a mark far out, and the centre too.", "Densities of states are of both spins, and are converged to about 5%, except beside narrow peaks and in dips. Those at the Fermi level are averaged over about 0.1 eV, so beside a steep edge they take in its tail.", "The rest of the states lies in shells that aren't named, such as most elements' outer s, or in no orbital, as between the atoms. Most metals' empty p shells aren't projected on, so their neighbours' counts and shares take in part of that weight.", "The empty d shell of Ca is projected on for the shares, and not for the counts.", "The d shell of Ca is wide enough to take in part of the neighbours' states, so its weight at the Fermi level can be too high.", "These states are calculated without spin–orbit coupling, which would split Sn 5p."], "structure": {"cell": {"a": 10.312, "b": 5.849, "c": 8.526, "beta": 105.87}, "sites": [["Ca", "8f", 0.1536, 0.1446, 0.1501], ["Ag", "8f", 0.1333, 0.366, 0.4933], ["Sn", "4e", 0, 0.6914, 0.25]], "relaxed_in": "r²SCAN", "starting_structure": "a calculated one from the Open Quantum Materials Database"}, "values": {"filled_shells": {"Ag 4d": {"electrons_per_atom": 9.9, "centre_eV": -5.35, "lower_mark_eV": -5.9, "upper_mark_eV": -4.7}, "Sn 5s": {"electrons_per_atom": 1.7, "centre_eV": -7.56, "lower_mark_eV": -8.6, "upper_mark_eV": -3.2}, "Sn 5p": {"electrons_per_atom": 4.0, "centre_eV": -2.28, "lower_mark_eV": -5.2, "upper_mark_eV": -0.8}}, "states_at_the_fermi_level_per_eV_per_atom": 0.24, "mean_states_per_eV_per_atom_in_ranges_from_the_fermi_level": {"−1.5 to 0 eV": 0.38, "−0.3 to 0 eV": 0.16, "0 to 0.3 eV": 0.42, "0 to 1.5 eV": 0.63}, "shares_at_the_fermi_level_percent": {"Ca 3d": 42, "Sn 5p": 14, "Ag 4d": 3, "Sn 5s": 2, "the rest": 39}, "states_at_the_fermi_level_per_eV_per_atom_of_its_element": {"Ca 3d": 0.25, "Ag 4d": 0.018, "Sn 5s": 0.03, "Sn 5p": 0.16}}, "ground_state": {"method": "r²SCAN", "program": "our DFT code", "energy_above_hull_meV_per_atom": 7, "magnetic_order": "none"}, "notes_on_the_results": {"notes": ["Within 1.5 eV of the Fermi level the density of states, per eV and atom and averaged over about 0.1 eV, is highest (0.96) at +1.20 eV. Within 1.5 eV of the Fermi level it is lowest (0.15) at −0.20 eV."]}, "run_times": {"this_property": ["Our DFT code, r²SCAN single point with density of states, 2 runs (10 atoms, 245 k-points, 1,352-point k-mesh for the density of states): 40 to 42 s each on 16 vCPUs (AMD EPYC).", "Of these, the runs added for the analysis of the shells (methods run: r²SCAN) used 11 vCPU-minutes.", "Of these, the runs added for the analysis of the Fermi level (methods run: r²SCAN) used 11 vCPU-minutes.", "A calculation may also rest on runs that weren't added for it."]}}